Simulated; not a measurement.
{"formula": "In2TeCl", "space_group": "Pmmn", "property": "orbital make-up of the electronic states", "method": {"name": "r²SCAN+rVV10, with Löwdin's projections of the states", "program": "our DFT code", "known_error": "In our tests on 61 crystals, our DFT code and VASP agreed within 0.05 eV on a centre and 1 point on a share nine times in ten, but another choice of orbitals often changes a share by 10 to 60% of itself, and typically moves a centre by 0.1 eV, or by 0.3 for an early metal's d and 0.7 for a metal's p."}, "notes": ["Our DFT code projects the states on free atoms' orbitals, made orthogonal by Löwdin's method, and our own script averages over energy, so counts and shares are approximate.", "A shell's centre is the mean energy of the middle 80% of its filled states, over all its element's atoms, and its marks are the means around their 10% and 90% points. Its count includes its share of the bonds, so a formally empty shell has one too.", "Energies are from the Fermi level, and states are counted down to −17 eV. A shell may have gaps between its marks, so its centre is a mean and needn't be a level. Weight in a distant band can pull a mark far out, and the centre too.", "Densities of states are of both spins, and are converged to about 5%, except beside narrow peaks and in dips. Those at the Fermi level are averaged over about 0.1 eV, so beside a steep edge they take in its tail.", "The rest of the states lies in shells that aren't named, such as most elements' outer s, or in no orbital, as between the atoms.", "These states are calculated without spin–orbit coupling, which would split In 5p and Te 5p."], "structure": {"origin_choice": 2, "cell": {"a": 4.545, "b": 5.918, "c": 8.95}, "sites": [["In", "2a", 0.25, 0.25, 0.0984], ["In", "2a", 0.25, 0.25, 0.5956], ["Te", "2b", 0.25, 0.75, 0.142], ["Cl", "2b", 0.25, 0.75, 0.684]], "relaxed_in": "r²SCAN+rVV10", "starting_structure": "a calculated one from the Alexandria database"}, "values": {"filled_shells": {"In 5s": {"electrons_per_atom": 1.7, "centre_eV": -3.97, "lower_mark_eV": -6.8, "upper_mark_eV": -0.7}, "In 5p": {"electrons_per_atom": 1.2, "centre_eV": null, "lower_mark_eV": null, "upper_mark_eV": -1.2}, "Te 5s": {"electrons_per_atom": 1.7, "centre_eV": -11.51, "lower_mark_eV": -12.0, "upper_mark_eV": -8.3}, "Te 5p": {"electrons_per_atom": 4.3, "centre_eV": -3.06, "lower_mark_eV": -5.9, "upper_mark_eV": -1.1}, "Cl 3p": {"electrons_per_atom": 5.4, "centre_eV": -4.11, "lower_mark_eV": -5.7, "upper_mark_eV": -2.2}}, "states_at_the_fermi_level_per_eV_per_atom": 0.23, "mean_states_per_eV_per_atom_in_ranges_from_the_fermi_level": {"−1.5 to 0 eV": 0.36, "−0.3 to 0 eV": 0.27, "0 to 0.3 eV": 0.2, "0 to 1.5 eV": 0.17}, "shares_at_the_fermi_level_percent": {"In 5s": 41, "Te 5p": 24, "In 5p": 20, "Cl 3p": 10, "Te 5s": 2, "the rest": 2}, "states_at_the_fermi_level_per_eV_per_atom_of_its_element": {"In 5s": 0.19, "In 5p": 0.093, "Te 5s": 0.022, "Te 5p": 0.22, "Cl 3p": 0.092}}, "ground_state": {"method": "r²SCAN+rVV10", "program": "our DFT code", "energy_above_hull_meV_per_atom": 99, "magnetic_order": "none"}, "notes_on_the_results": {"notes": ["Part of In 5p lies far down, among the s bands, which pull its lower mark down to −13.3 eV, and can pull its centre too, which comes out at −4.96 eV, so neither is given as a value.", "Within 1.5 eV of the Fermi level the density of states, per eV and atom and averaged over about 0.1 eV, is highest (0.65) at −1.40 eV. It stays above half of that from −1.73 to −1.02 eV, which reaches beyond those 1.5 eV. Within 1.5 eV of the Fermi level it is lowest (0.082) at +1.40 eV."]}, "run_times": {"this_property": ["Our DFT code, r²SCAN+rVV10 single point with density of states (8 atoms, 192 k-points, 1,320-point k-mesh for the density of states): 45 s on 16 vCPUs (Intel Xeon)."]}}